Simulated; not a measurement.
{"formula": "Mn2VAl", "space_group": "Fm-3m", "property": "relaxed structure and ground state", "method": {"name": "vdW-DF-cx", "program": "VASP 6.6.1", "in_general": "The crystal is relaxed with density functional theory in VASP, a plane-wave PAW code, using vdW-DF-cx, a nonlocal van der Waals functional, with spin. DFT starts from a learned potential's guess (PET-MAD or PET-OMat) where that lies near the starting structure, and from the starting structure too where the guess goes far. A few collinear magnetic orders are tried wherever a moment survives, and the relaxation keeps the starting symmetry unless such an order lowers it. All this is at 0 K, for perfectly ordered crystals, without zero-point energy, spin–orbit coupling or a Hubbard U. VASP gives the energies, forces and stresses, and our own optimiser moves the atoms and the cell, with the stress corrected for the finite cutoff.", "caveats": ["This functional's exchange is a GGA's, which makes a magnetic insulator's gap far too narrow, or closes it. In our test rev-vdW-DF2 gave NiCl₂ 1.0 eV, where HSE06 gave 4.2."]}, "notes": ["This functional's exchange is a GGA's, which makes a magnetic insulator's gap far too narrow, or closes it. In our test rev-vdW-DF2 gave NiCl₂ 1.0 eV, where HSE06 gave 4.2."], "values": {"volume_Å3_per_atom": 11.91, "density_g_per_cm3": 6.55, "formation_energy_eV_per_atom": -0.319, "band_gap_eV": 0.0, "magnetic_order": "ferrimagnetic", "net_spin_moment_μB_per_formula_unit": 1.99, "largest_atomic_spin_moment_μB": 1.32}, "structure": {"cell": {"a": 5.754}, "sites": [["Mn", "8c", 0.25, 0.25, 0.25], ["V", "4a", 0, 0, 0], ["Al", "4b", 0.5, 0.5, 0.5]], "relaxed_in": "vdW-DF-cx", "starting_structure": "a calculated one from the Materials Project", "before_relaxation": {"space_group": "Fm-3m", "cell": {"a": 6.061}, "sites": [["Mn", "8c", 0.25, 0.25, 0.25], ["V", "4a", 0, 0, 0], ["Al", "4b", 0.5, 0.5, 0.5]]}}, "notes_on_the_results": {"notes": ["Relaxed Mn₂VAl: space group Fm-3m, 4 atoms in the primitive cell, 11.91 Å³ per atom, 6.55 g/cm³", "Neighbours: Mn has 4 V at 2.49 Å, 4 Al at 2.49 Å and 6 Mn at 2.88 Å. V has 8 Mn at 2.49 Å and 6 Al at 2.88 Å. Al has 8 Mn at 2.49 Å and 6 V at 2.88 Å.", "Formation energy: −0.319 eV per atom, from antiferromagnetic fcc Mn (space group Fm-3m, not its usual form), bcc V (space group Im-3m) and fcc Al (space group Fm-3m).", "Magnetism: ferrimagnetic, with a net moment of 1.99 μB per formula unit (μ₀M = 0.486 T). Spins are opposed in all of the Mn–V pairs at 2.49 Å and in none of the Mn–Mn pairs at 2.88 Å. The moments within atomic spheres, whose radii are about 0.4 of each atom's shortest bond and so grow with it, are Mn 1.32, V −0.65 μB.", "This is the lowest state found from 14 collinear starts. On the structure relaxed from parallel spins, rougher runs with fewer k-points give the states these energies in meV per Mn or V atom, by the share of pairs that are opposed: this order (all of Mn–V at 2.49 Å and none of Mn–Mn at 2.88 Å), 0; 3/4 of Mn–V at 2.49 Å and half of Mn–Mn at 2.88 Å (1.0 μB on Mn and 0.2 μB on V), +43; 2/3 of Mn–Mn at 2.88 Å (0.8 μB on Mn and no moment on V), +52. Some spins of a parallel start turned over by themselves, so there is no relaxed parallel state to compare with. The list leaves out further states, from +60 up.", "Band gap (vdW-DF-cx): none, so it is a metal. The density of states at the Fermi level, averaged over about 0.1 eV, is 0.73 per eV per atom. Its spin polarisation is 94%, in favour of the minority spin. It isn't a half-metal: the majority spin has a gap of 0.39 eV, but the Fermi level lies 0.11 eV below it."]}, "run_times": {"this_calculation": ["VASP, vdW-DF-cx single point, 16 runs: from 24 s (4 atoms, 8×8×8 k-mesh, light settings) to 3.2 min (8 atoms, 490 k-points, spin-polarised) on 16 vCPUs, summing to 24 min.", "The learned potential PET-OMat, finite-difference Hessian to precondition DFT's relaxation, 4 runs: from 14 s (8 atoms) to 15 s (4 atoms) on 4 vCPUs (AMD EPYC), summing to 58 s.", "VASP, vdW-DF-cx relaxation, 4 runs (spin-polarised, 3 steps): from 95 s (4 atoms, 432 k-points) to 6.6 min (8 atoms, 490 k-points) on 16 vCPUs (AMD EPYC), summing to 17 min.", "VASP, vdW-DF-cx single point with band energies (4 atoms, 13×13×13 k-mesh, bands at 108 k-points, spin-polarised): 91 s on 16 vCPUs (AMD EPYC).", "Together these used 11 vCPU-hours."]}}